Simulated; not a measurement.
{"formula": "SnBi2Se", "space_group": "P2_1/m", "property": "Bader charges", "method": {"name": "r²SCAN+rVV10, with Bader's analysis of the density", "program": "our DFT code", "known_error": "In our tests on over 100 crystals, our DFT code's and VASP's mean charges of an element differed by 0.01 e in the median, and by about 0.3 e at most, in perchlorates, where our DFT code's match a calculation with all the electrons."}, "notes": ["A Bader charge is not an oxidation state: in a salt it's usually smaller, and in an alloy it also counts how the atoms share the space.", "Our own script averages the atoms' charges, and gives any maximum of the density on a bond between two like atoms of a non-metal or metalloid to those atoms.", "Electrons between the atoms, as in an electride, count as an atom's unless the density has a maximum there.", "The values leave out spin–orbit coupling."], "structure": {"cell": {"a": 4.536, "b": 4.391, "c": 12.486, "beta": 91.86}, "sites": [["Sn", "2e", 0.1827, 0.25, 0.1162], ["Bi", "2e", 0.7221, 0.25, 0.3524], ["Bi", "2e", 0.7726, 0.25, 0.5961], ["Se", "2e", 0.2258, 0.25, 0.8988]], "relaxed_in": "r²SCAN+rVV10", "starting_structure": "a calculated one from the Alexandria database"}, "values": {"mean_charges_e": {"Sn": 0.84, "Bi": 0.03, "Se": -0.89}, "mean_basin_volumes_Å3": {"Sn": 26.5, "Bi": 32.6, "Se": 32.6}}, "ground_state": {"method": "r²SCAN+rVV10", "program": "our DFT code", "energy_above_hull_meV_per_atom": 85, "magnetic_order": "none"}, "run_times": {"this_property": ["Our DFT code, r²SCAN+rVV10 single point with Bader charges (8 atoms, 378 k-points): 13 s on 16 vCPUs (AMD EPYC)."]}}